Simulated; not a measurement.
{"formula": "Tm2Au2In", "space_group": "P4/mbm", "property": "Mössbauer parameters", "of": {"nucleus": "197Au"}, "method": {"name": "r²SCAN", "program": "our DFT code", "known_error": "Those of linear gold(I) were 11 to 38% too small, and those of square-planar gold(III) up to 1.9 mm/s off, most of all where the measured one is near zero."}, "notes": ["Spin–orbit coupling is left out, which can move the gradients at and beside Au and In. In our tests it moved some heavy elements' by next to nothing, and Bi's in Bi₂Se₃ by over half.", "Where the asymmetry is near 1, the signs and Vzz's axis say little.", "The line was fitted to shifts from −1.47 to +2.45 mm/s, so one outside that range may be further off.", "The remaining notes are on the crystal's structure and ground state.", "Tm is calculated as trivalent, with its 4f electrons held in the core, so their moment and levels are left out. Its PAW file is pslibrary's, regenerated with an added f projector that was set by agreement with VASP.", "The ground state's values with spin–orbit coupling are our DFT code's without it, plus the changes that VASP finds in r²SCAN, since our DFT code can't add it with our PAW files that hold 4f electrons in the core."], "structure": {"cell": {"a": 7.839, "c": 3.638}, "sites": [["Tm", "4g", 0.1678, 0.6678, 0], ["Au", "4h", 0.3704, 0.8704, 0.5], ["In", "2b", 0, 0, 0.5]], "relaxed_in": "r²SCAN", "starting_structure": "a calculated one from the Materials Project"}, "values": {"sites": {"Au": {"isomer_shift_mm_per_s": null, "quadrupole_splitting_mm_per_s": 2.1, "Vzz_1e21_V_per_m2": 17.7, "asymmetry": 0.85, "Vzz_axis": "along c"}}}, "ground_state": {"method": "r²SCAN", "program": "our DFT code", "energy_above_hull_meV_per_atom": 0, "magnetic_order_without_4f_moments": "none"}, "notes_on_the_results": {"notes": ["The parameters are for atoms at rest. Velocities are for the γ ray of 77.3 keV. The splitting has the sign of eQVzz, for the ground level's tabulated quadrupole moment Q of +547 mb (Stone, IAEA, INDC(NDS)-0833, 2021).", "At Au the isomer shift comes out as +6.34 mm/s.", "By Löwdin's projections in our DFT code, Au's d orbitals hold 9.54 electrons, and dxy + dx²−y² − (dxz + dyz)/2 − dz² is −0.01, with z along the axis of Vzz. These counts move charge from anions to cations, so they compare only between sites with like neighbours, and to about 0.03 electron. A positive imbalance makes Vzz more positive, but uneven p orbitals, which aren't counted, often outweigh it.", "The isomer shift is against a source in Pt, from the density at the nucleus by a straight line that is fitted to the measured shifts of 12 sites. It misses those by nearly a fifth of their range, so the shift isn't given as a value. Any hyperfine field from the 4f moments of Tm is left out."]}, "run_times": {"this_property": ["Our DFT code, r²SCAN single point with electric field gradients (10 atoms, 1,782 k-points): 2.9 min on 4 vCPUs (Intel Xeon).", "Our DFT code, r²SCAN single point with electric field gradients on a coarser k-mesh as a check (10 atoms, 768 k-points): 35 s on 4 vCPUs (Intel Xeon).", "Our DFT code, r²SCAN single point (10 atoms, 400 k-points): 32 s on 4 vCPUs (AMD EPYC).", "Together these used 16 vCPU-minutes."]}}